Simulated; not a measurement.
{"formula": "CdZnO2", "space_group": "Cm", "property": "refractive index and optical absorption", "method": {"name": "r²SCAN by independent particles, moved to HSE06's gap, without excitons, local fields, phonons or spin–orbit coupling", "program": "dft", "known_error": "In our tests on 54 crystals with direct gaps over 1.2 eV, it missed the refractive index measured below the gap by 3% on average, while Abbe numbers were about a quarter too high, and absorption near the edge was often only half the measured."}, "notes": ["The onsets share the error of HSE06's gap. In our tests on 31 oxides and halides of Zn, Cd, Ga, In, Ge, Sn or Sb, HSE06's gap was nearly always narrower than the measured one, by 0.55 eV on average.", "The remaining notes are on the crystal's structure and ground state.", "The gap of an oxide of Zn, Cd, In or tetravalent Sn in r²SCAN is often half the real one."], "caution": "Some of these results are doubtful; see the notes after them.", "structure": {"cell": {"a": 12.443, "b": 3.156, "c": 5.298, "beta": 89.41}, "sites": [["Cd", "2a", 0, 0, 0], ["Cd", "2a", 0.2399, 0, 0.0548], ["Zn", "2a", 0.3644, 0, 0.4908], ["Zn", "2a", 0.6288, 0, 0.538], ["O", "2a", 0.2176, 0, 0.6429], ["O", "2a", 0.4862, 0, 0.7007], ["O", "2a", 0.615, 0, 0.1701], ["O", "2a", 0.8548, 0, 0.2432]], "relaxed_in": "r²SCAN", "starting_structure": "a calculated one from the Alexandria database"}, "values": {"refractive_index_at_long_wavelengths": 2.18, "electronic_permittivity": 4.75, "refractive_index_at_589_nm": 2.34, "refractive_index_at_589_nm_by_polarisation": {"at 44° from c": 2.31, "along b": 2.33, "at 43° from a": 2.39}, "birefringence_at_long_wavelengths": 0.022, "birefringence_at_589_nm": 0.078, "abbe_number": null, "onset_of_direct_absorption_at_1_per_μm_eV": 1.63, "onset_above_band_gap_eV": 0.25, "onset_of_direct_absorption_at_10_per_μm_eV": 2.4, "direct_absorption_at_589_nm_per_μm": 8.1, "efficiency_of_an_ideal_solar_cell_0.5_μm_thick_by_direct_absorption_percent": 26.7}, "ground_state": {"method": "r²SCAN", "program": "dft", "energy_above_hull_meV_per_atom": 85, "magnetic_order": "none"}, "notes_on_the_results": {"notes": ["Every transition is moved up by 0.98 eV, which makes the least direct gap 1.38 eV, as in HSE06. That is also its band gap.", "The transition across r²SCAN's least direct gap, at Γ, is weak: its Kane energy 2|p|²/m is 0.20 eV, as a mean over polarisations. The first transition at that point whose mean Kane energy is 1 eV or more lies 0.24 eV higher.", "Some polarisation reaches 1 per μm at 1.46 eV, and at 1.74 eV all of them do, a spread of 0.28 eV. The first polarisation lies along b and the last at 33° from a, 90° apart.", "Up to 8 eV, the mean ε₂, smoothed by 0.1 eV, has a peak of 2.8 at 7.2 eV.", "Light of 589 nm lies above the direct gap, so the index there is the real part of a complex one, which we haven't tested and which can change fast with the wavelength. The mean index doesn't rise from 656 nm to 486, where it is 2.44 and 2.21, so it has no Abbe number.", "Sunlight (AM1.5G) offers 33.5 mA/cm² above the band gap of 1.38 eV, of which a film 500 nm thick on a mirror, with no reflection at its front, absorbs 26.8. With only the radiative loss of a perfect absorber with that gap, a film's efficiency would be 26.7%. That is as uncertain as the absorption near the edge.", "The shift exceeds the gap that it corrects, so the strength of the absorption near the edge is uncertain.", "The remaining notes are on the crystal's structure and ground state.", "Another structure of this formula, one from Alexandria in space group Pna2_1, lies 44 meV per atom below the crystal."]}, "run_times": {"this_property": ["HSE06 single point with band energies (8 atoms, 162 k-points, bands at 6 k-points): 24 s on 16 vCPUs (AMD EPYC).", "r²SCAN single point with independent-particle optics (8 atoms, 360 k-points, 180-point k-mesh for the optics, 68 bands, k·p interpolation between the k-points): 43 s on 4 vCPUs (AMD EPYC).", "r²SCAN single point with independent-particle optics (8 atoms, 360 k-points, 1 k-point for the optics, 10 empty bands): 36 s on 4 vCPUs (AMD EPYC).", "Together these used 12 vCPU-minutes."]}}